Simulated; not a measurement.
{"formula": "Ag2In2GeS6", "space_group": "Cc", "property": "piezoelectric response", "method": {"name": "r²SCAN, from the Berry phases and stresses of strained cells, the Born charges and the vibrations at Γ, at 0 K", "program": "dft", "known_error": "In our tests of r²SCAN on three crystals like wurtzite, d₃₃ was 2 to 20% from the measured one, and a soft crystal's coefficients, or those whose electrons' and atoms' parts largely cancel, can be much further off."}, "notes": ["The coefficients are the independent ones of one domain, in Voigt's notation, with x along a and y in the plane of a and b. e is for a held strain, and d for a free crystal. Both change sign in the inverted crystal.", "The remaining notes are on the crystal's structure and ground state.", "r²SCAN puts Cu's and Ag's filled d levels too high, so such a compound's gap is typically 0.6 to 1.1 eV too narrow, and can close."], "caution": "The crystal's structure or ground state is in some doubt; see the notes after the results.", "values": {"largest_longitudinal_e_C_per_m2": 0.41, "largest_longitudinal_d_pC_per_N": 9.8, "largest_shear_d_pC_per_N": 14.0, "size_of_hydrostatic_d_pC_per_N": 3.3, "largest_longitudinal_g_mV_m_per_N": 102, "largest_thickness_coupling_k2_percent": 3.1, "largest_shear_thickness_coupling_k2_percent": 2.8, "largest_clamped_film_e31f_C_per_m2": 0.23, "largest_harvesting_figure_GPa": 0.62, "e_C_per_m2": {"e11": 0.06, "e12": -0.08, "e13": -0.1, "e15": 0.01, "e24": 0.13, "e26": -0.13, "e31": 0.02, "e32": 0.06, "e33": -0.37, "e35": -0.12}, "d_pC_per_N": {"d11": 2.4, "d12": -2.2, "d13": -1.4, "d15": 0.5, "d24": 6.1, "d26": -6.1, "d31": 0.1, "d32": 5.3, "d33": -8.5, "d35": -7.6}, "elastic_constants_GPa": {"C11": 67.0, "C12": 28.9, "C13": 20.5, "C22": 52.1, "C23": 25.8, "C33": 62.4, "C44": 16.7, "C55": 19.0, "C66": 17.3, "C15": -3.7, "C25": -0.2, "C35": -2.6, "C46": -4.2}}, "structure": {"cell": {"a": 12.338, "b": 7.255, "c": 12.313, "beta": 109.51}, "sites": [["Ag", "4a", 0, 0.0888, 0], ["Ag", "4a", 0.1991, 0.2845, 0.6499], ["In", "4a", 0.0192, 0.4062, 0.3017], ["In", "4a", 0.3398, 0.0652, 0.9984], ["Ge", "4a", 0.2724, 0.235, 0.2431], ["S", "4a", 0.0085, 0.2613, 0.4812], ["S", "4a", 0.1985, 0.0065, 0.8007], ["S", "4a", 0.2005, 0.2579, 0.0542], ["S", "4a", 0.2207, 0.4841, 0.3175], ["S", "4a", 0.3929, 0.2243, 0.6142], ["S", "4a", 0.4608, 0.2405, 0.2961]], "relaxed_in": "r²SCAN", "starting_structure": "a calculated one from the Materials Project"}, "ground_state": {"method": "r²SCAN", "program": "dft", "energy_above_hull_meV_per_atom": 0, "magnetic_order": "none"}, "notes_on_the_results": {"notes": ["The longitudinal e is largest in size along (x, y, z) = (0.24, 0.00, 0.97), at −0.41 C/m². Of that, +0.34 comes from the electrons with the atoms held, and −0.75 from the atoms' shifts.", "A plate's most nearly longitudinal thickness vibration has a coupling k² of up to 3.1%, with the plate's normal along (x, y, z) = (0.31, 0.00, 0.95). Along it, the static permittivity with the cell held is 10.3, and the stiffness against stretching is 59 GPa. A shear thickness vibration's k² is up to 2.8%, with the normal along (x, y, z) = (0.16, 0.59, 0.79). Its motion is along (x, y, z) = (−0.23, 0.82, −0.52), with an e of 0.19 C/m² in size and a stiffness at zero field of 14.9 GPa. The static permittivity along that normal is 10.0.", "In a film that its substrate holds in the plane, the transverse coefficient e₃₁,f, which is the charge on its faces for a stretch in the plane, is up to 0.23 C/m² in size, with the film's normal along (x, y, z) = (−0.18, 0.86, 0.48). With that normal, e₃₁,f is −0.23 C/m² for a stretch along (x, y, z) = (−0.01, −0.49, 0.87), against −0.12 for one across that. Of the −0.23, +0.22 comes from the electrons with the atoms held, and −0.45 from the atoms' shifts. The harvesting figure e₃₁,f²/ε is up to 0.62 GPa, with the normal along (x, y, z) = (−0.12, 0.87, 0.47), where the film's relative permittivity is 9.7.", "In size, the largest longitudinal d is 9.8 pC/N, along (x, y, z) = (0.26, 0.00, 0.97). The largest voltage coefficient g of a plate with electrodes on its faces, which is d over the free crystal's permittivity, both along its normal, is 102 mV m/N, along (x, y, z) = (0.29, 0.00, 0.96). The largest shear coefficient of any cut is 14.0 pC/N in size, with the field along (x, y, z) = (−0.07, 0.51, 0.86), and the shear in a plane that contains the field. The hydrostatic coefficient, which is the polarisation that an equal pressure on all sides gives, is 3.3 pC/N in size.", "The remaining notes are on the crystal's structure and ground state.", "Learned potentials relaxed some other structures of this formula and put them higher, and DFT didn't calculate them, so one may still be lower."]}, "run_times": {"this_property": ["r²SCAN DFPT Γ-point phonons, permittivity and Born charges with their ground state (22 atoms, 63 k-points, further k-points of its own for the field's response): 5.3 min on 16 vCPUs (AMD EPYC).", "r²SCAN single point with Berry-phase polarisation, 9 runs (22 atoms, 75 k-points): 19 to 32 s each on 16 vCPUs (AMD EPYC), summing to 3.6 min.", "Together these used 2.4 vCPU-hours."]}}